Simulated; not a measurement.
{"formula": "KPbYCl6", "space_group": "P-31c", "property": "band gap", "method": {"name": "HSE06, without phonons or spin–orbit coupling, but for the values that name the coupling", "program": "dft", "known_error": "In our tests on ten halides of Tl or Pb, HSE06 without spin–orbit coupling missed the measured gap by 0.3 eV on average, either way."}, "notes": ["HSE06's band edges were sought on its k-mesh, at points where the ground state's bands lie at or near their edges, and where its own levels pointed to a narrower gap. So a place that symmetry doesn't fix is usually taken from those bands, and is only rough.", "The change that spin–orbit coupling makes to the gap is from HSE06 made self-consistent with it.", "In our tests on five halides of Tl or Pb, HSE06's gap with the coupling was 0.4 to 1.0 eV narrower than the measured one.", "Coordinates of k are in the reciprocal axes of the conventional cell."], "structure": {"cell": {"a": 7.247, "c": 12.547}, "sites": [["K", "2b", 0, 0, 0], ["Pb", "2c", "1/3", "2/3", 0.25], ["Y", "2d", "2/3", "1/3", 0.25], ["Cl", "12i", 0.0256, 0.3758, 0.63]], "relaxed_in": "r²SCAN+rVV10", "starting_structure": "a calculated one from the Alexandria database"}, "values": {"band_gap_eV": 5.57, "gap_type": "indirect", "valence_top_at": "near k = (0.2, 0.2, 0)", "conduction_bottom_at": "Γ", "least_direct_gap_eV": 5.69, "least_direct_gap_at": "near k = (0.23, −0.11, 0.02)", "band_gap_with_spin_orbit_eV": 4.8, "gap_type_with_spin_orbit": "indirect, but nearly direct", "least_direct_gap_with_spin_orbit_eV": 4.82}, "ground_state": {"method": "r²SCAN+rVV10", "program": "dft", "energy_above_hull_meV_per_atom": 44, "band_gap_eV": 4.96, "band_gap_with_spin_orbit_eV": 4.17, "magnetic_order": "none"}, "run_times": {"this_property": ["HSE06 single point with band energies, 2 runs (18 atoms, 12 k-points): 41 s (bands at 5 k-points) and 50 s (bands at 4 k-points) on 16 vCPUs (Intel Xeon).", "HSE06+SOC single point with band energies (18 atoms, 12 k-points, bands at 4 k-points): 3.3 min on 32 vCPUs (Intel Xeon).", "Together these used 2.2 vCPU-hours."]}}